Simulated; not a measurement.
{"formula": "GaPO4", "space_group": "C222_1", "property": "Pockels effect", "method": {"name": "r²SCAN perturbation theory for χ⁽²⁾, the Raman tensors, the Born charges and the vibrations at Γ, in a clamped cell at 0 K and at low optical frequency", "program": "The DFT code, with our own scripts for combining those by Veithen, Gonze and Ghosez's formula", "known_error": "In our tests on ten bulk crystals with gaps over 1.5 eV in r²SCAN, a main entry was typically 16% from the measured one and 0.6 to 1.3 times it, but three or four times off against films of AlN and GaN, and other entries were rougher."}, "notes": ["r is in Voigt's notation, with x, y and z along a, b and c. Symmetry gives the entries that aren't listed, and all change sign in the inverted crystal.", "Each largest value is over all polarisations of the light and directions of the field. The field's sense, which isn't given, is the one that makes r positive, and its parts' signs follow that.", "A field E changes the refractive index n by −n³rE/2.", "A direction in square brackets is a lattice vector's.", "The remaining notes are on the crystal's structure and ground state.", "A real form can lie above another if it is made at high pressure or temperature. DFT can also misrank two forms, as r²SCAN puts rutile above anatase, and hcp Co above bcc.", "The gap in r²SCAN is typically 20 to 30% too narrow, by our tests."], "caution": "The crystal's structure or ground state is in some doubt; see the notes after the results.", "structure": {"cell": {"a": 6.963, "b": 6.986, "c": 6.887}, "sites": [["Ga", "4a", 0.1842, 0, 0], ["P", "4b", 0, 0.3198, 0.25], ["O", "8c", 0.0272, 0.1984, 0.0664], ["O", "8c", 0.1773, 0.4463, 0.2827]], "relaxed_in": "r²SCAN", "starting_structure": "a measured one from the Crystallography Open Database"}, "values": {"largest_r_pm_per_V": 1.01, "largest_n3r_pm_per_V": 3.89, "largest_n3r_over_the_permittivity_along_the_field_pm_per_V": 0.88, "of_the_largest_r": {"light_polarised": "at θ = 74° from z and φ = 44° from x", "field": "at θ = 23° from z and φ = 54° from x", "electrons_part_pm_per_V": 0.48, "ions_part_pm_per_V": 0.53, "clamped_permittivity_along_the_field": 4.47, "vibrations_that_give_most": [{"frequency_cm-1": 1067, "part_pm_per_V": 0.25, "kinetic_energy": "64% on O and 35% on P"}, {"frequency_cm-1": 102, "part_pm_per_V": 0.22, "kinetic_energy": "53% on O, 36% on Ga and 11% on P"}, {"frequency_cm-1": 187, "part_pm_per_V": 0.2, "kinetic_energy": "71% on O, 18% on Ga and 11% on P"}]}, "of_the_largest_n3r_over_the_permittivity": {"light_polarised": "along [110]", "field": "along c", "refractive_index": 1.569, "r_pm_per_V": 1.0, "electrons_part_pm_per_V": 0.45, "ions_part_pm_per_V": 0.55, "clamped_permittivity_along_the_field": 4.39, "vibrations_that_give_most": [{"frequency_cm-1": 1067, "part_pm_per_V": 0.29, "kinetic_energy": "64% on O and 35% on P"}, {"frequency_cm-1": 102, "part_pm_per_V": 0.26, "kinetic_energy": "53% on O, 36% on Ga and 11% on P"}]}, "r_pm_per_V": {"r63": 1.0, "r52": 0.84, "r41": 0.63}, "electrons_parts_pm_per_V": {"r63": 0.45, "r52": 0.45, "r41": 0.46}, "ions_parts_pm_per_V": {"r63": 0.55, "r52": 0.38, "r41": 0.17}, "refractive_indices_for_light_polarised": {"along a": 1.571, "along b": 1.568, "along c": 1.562}}, "measured": ["Measured on GaPO4 (P3121): refractive index 1.599 (single crystal, in the basal plane).", "Measured on GaPO4 (P3121): refractive index 1.611 (single crystal, along c)."], "ground_state": {"method": "r²SCAN", "program": "dft", "energy_above_hull_meV_per_atom": 8, "magnetic_order": "none"}, "notes_on_the_results": {"notes": ["The electrons' response keeps r²SCAN's own gap, which is about 5.4 eV on its k-mesh, though a mesh can miss the band edges. The cell is clamped, as above its acoustic resonances, so the part that a piezoelectric strain adds is left out.", "The product n³r is largest for about the same light and field as r.", "The remaining notes are on the crystal's structure and ground state.", "The crystal lies 8 meV per atom above another structure of this formula, a measured one (COD 1518035) in space group P3_121."]}, "run_times": {"this_property": ["r²SCAN DFPT Raman tensors and χ⁽²⁾ with their ground state (12 atoms, 48 k-points, further k-points of its own for the field's response): 27 s on 16 vCPUs (AMD EPYC).", "r²SCAN DFPT Γ-point phonons, permittivity and Born charges with their ground state (12 atoms, 72 k-points, further k-points of its own for the field's response): 22 s on 16 vCPUs (AMD EPYC).", "Together these used 13 vCPU-minutes."]}}